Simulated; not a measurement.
{"material": "Au(111) on VC(110) (rock salt structure)", "family": "metal films on conducting carbides and nitrides", "design": {"metal": "Au(111)", "substrate": "VC(110)"}, "interface": "Au(111) on VC(110) (rock salt structure)", "metal_structure": "fcc", "model": "A clean film on a clean face, at 0 K. It is strained to a common cell with at least six of its atoms to a layer, and never to a smaller one or a multiple of that, even where the two lattices match, so it usually meets the face at many different sites. The work of adhesion is the work to part them, or twice the metal's surface energy if that is less. The contact angle follows from it by the Young–Dupré equation.", "method": "r²SCAN+rVV10 with PAW at 450 eV, in the DFT code. The learned potential PET-MAD searched for the face's reconstruction and the film's placing, and DFT relaxed the lowest that it found, with the ceramic's lower half held and the film's outer layers rigid. There is no dipole correction. The ceramic's surface energy is that of the lowest reconstruction that PET-MAD found in short searches of the face's smallest cell and of larger ones, by r²SCAN+rVV10, with its own PAW datasets and a smooth cutoff centred on 390 eV. It was relaxed on the slab's top, and the underside's share was taken off, so that the value is for a slab with it on both faces. A longer search might lower it. Each material's crystal, the ceramic's surface energy, the metal's and an insulator's band edges were calculated once beforehand, and aren't among this design's timed runs. The crystals and edges are from the DFT code, and a surface energy whose method isn't given above is from the DFT code.", "check_against_measurements": {"summary": "The work of adhesion was compared with published wetting, mostly read at second hand (Samsonov 1980, Xiao 1996, Nicholas 1998, Frage 2002, and others). Nearly all is of liquid drops, whose works were divided by 0.78, the median ratio of the liquids' measured tensions to the calculated surface energies. Only six pairs on these crystals were scored, too few for a verdict. Changes between Ag, Cu, Co and Ni on TiN were 0.89 J/m² off, against 1.68 for predicting none. The one change of substrate was 2.7 J/m² off, against a single doubtful angle for Co on ZrN, so the least change is supported only for a change of metal. On TiN and TiC, Ag, Cu, Co and Sn came out 0.5 to 1.2 J/m² too high. Pairs that reacted in the laboratory or were disputed were left out, though some are allowed here, such as Co on TiC. The angle was not scored, and the height is unchecked. Those six are all on the rock salt structure. Two that were found later, Cu on Mo₂C and Ag on Ti₂SnC, were missed by 0.1 and 0.2 J/m². The second was calculated to wet fully, so its value is just twice silver's surface energy. The other structures are unchecked, as are films of Sb, Bi and compounds.", "properties": {"work of adhesion": {"bar": "missed, with an error in a change of 1.30 J/m² where at most 0.45 was allowed, on 4 independent changes where 8 were needed", "least_change_taken_as_resolved": "1.5 J/m²"}}}, "caution": "Some of these results are doubtful; see the notes after them.", "work_of_adhesion_J_per_m2": null, "work_to_part_J_per_m2": null, "work_to_part_before_sides_relax_J_per_m2": null, "work_to_part_by_PET_MAD_J_per_m2": null, "given_back_as_sides_relax_J_per_m2": null, "contact_angle_degrees": null, "metal_surface_energy_J_per_m2": 1.22, "ceramic_surface_energy_mean_of_both_faces_J_per_m2": 3.3, "first_layer_above_highest_ceramic_atom_angstrom": 2.12, "first_layer_to_nearest_ceramic_atom": {"Au–C": {"least_angstrom": 2.18, "mean_angstrom": 2.55, "film_atoms": 10, "film_atoms_near_the_least": 6, "near_means_within_angstrom": 0.35}, "Au–V": {"least_angstrom": 2.62, "mean_angstrom": 2.76, "film_atoms": 10, "film_atoms_near_the_least": 10, "near_means_within_angstrom": 0.35}}, "in_the_top_angstrom_of_a_cell_of_the_bare_face": "1 C and 1 V, for the reconstruction under the film", "area_angstrom2": 72.7, "film_principal_strains": [0.0093, -0.0111], "angle_as_laid_between_film_shortest_in_plane_bond_and_face_shortest_repeat_degrees": 25.2, "k_mesh": [5, 2, 1], "structure_relaxed_by_PET_MAD": {"cell_angstrom": [[2.926, 4.138, 0.0], [-11.705, 8.277, 0.0], [0.0, 0.0, 27.818]], "elements": ["C", "C", "C", "C", "C", "C", "V", "V", "V", "V", "V", "V", "C", "C", "C", "C", "C", "C", "V", "V", "V", "V", "V", "V", "C", "C", "C", "C", "C", "C", "V", "V", "V", "V", "V", "V", "C", "C", "C", "C", "C", "C", "V", "V", "V", "V", "V", "V", "C", "C", "C", "C", "C", "C", "V", "V", "V", "V", "V", "V", "C", "C", "C", "C", "C", "C", "V", "V", "V", "V", "V", "V", "Au", "Au", "Au", "Au", "Au", "Au", "Au", "Au", "Au", "Au", "Au", "Au", "Au", "Au", "Au", "Au", "Au", "Au", "Au", "Au", "Au", "Au", "Au", "Au", "Au", "Au", "Au", "Au", "Au", "Au", "Au", "Au", "Au", "Au", "Au", "Au", "Au", "Au", "Au", "Au"], "positions_angstrom": [[-8.777, 10.349, 5.5], [-5.851, 6.21, 5.5], [-8.777, 6.21, 5.5], [-2.925, 6.21, 5.5], [0.002, 2.072, 5.5], [-2.925, 2.072, 5.5], [-8.777, 8.277, 5.727], [-5.851, 4.139, 5.727], [-5.851, 8.277, 5.727], [-2.925, 4.139, 5.727], [-11.704, 8.277, 5.727], [0.001, 4.139, 5.727], [-7.315, 8.278, 6.979], [-4.389, 4.14, 6.979], [-4.389, 8.278, 6.979], [-1.462, 4.14, 6.979], [-10.241, 8.278, 6.979], [1.464, 4.14, 6.979], [-7.314, 10.347, 6.954], [-4.388, 6.209, 6.954], [-7.314, 6.209, 6.954], [-1.462, 6.209, 6.954], [-10.24, 10.347, 6.954], [-1.462, 2.07, 6.954], [-8.779, 10.346, 8.469], [-5.852, 6.207, 8.469], [-8.779, 6.207, 8.469], [-2.926, 6.207, 8.469], [-0.0, 2.069, 8.469], [-2.926, 2.069, 8.469], [-8.779, 8.277, 8.469], [-5.852, 4.138, 8.469], [-5.852, 8.277, 8.469], [-2.926, 4.138, 8.469], [0.0, 0.0, 8.469], [-0.0, 4.138, 8.469], [-7.314, 8.277, 9.93], [-4.388, 4.138, 9.924], [-4.385, 8.278, 9.923], [-1.465, 4.134, 9.923], [-10.244, 8.27, 9.929], [1.459, 4.132, 9.922], [-7.317, 10.344, 9.927], [-4.391, 6.209, 9.923], [-7.312, 6.211, 9.922], [-1.465, 6.207, 9.918], [1.457, 2.062, 9.921], [-1.464, 2.065, 9.922], [-8.778, 10.33, 11.43], [-5.854, 6.218, 11.424], [-8.783, 6.21, 11.43], [-2.935, 6.208, 11.442], [-0.002, 2.049, 11.423], [-2.922, 2.062, 11.441], [-8.783, 8.269, 11.449], [-5.852, 4.141, 11.432], [-5.834, 8.291, 11.424], [-2.93, 4.135, 11.439], [-11.732, 8.253, 11.429], [-0.002, 4.129, 11.43], [-7.3, 8.273, 12.913], [-4.376, 4.119, 12.914], [-4.35, 8.3, 12.921], [-1.477, 4.144, 12.903], [-10.257, 8.265, 12.9], [1.42, 4.104, 12.921], [-7.318, 10.338, 12.711], [-4.413, 6.218, 12.696], [-7.326, 6.239, 12.687], [-1.466, 6.202, 12.694], [-10.238, 10.299, 12.683], [-1.444, 2.06, 12.692], [1.388, 8.858, 15.012], [1.051, 6.05, 15.258], [-1.002, 10.432, 15.258], [-1.336, 7.648, 15.017], [-3.573, 11.952, 14.927], [-3.828, 9.074, 14.987], [-5.662, 13.957, 15.121], [-6.061, 10.798, 15.129], [-7.889, 15.664, 15.002], [-8.143, 12.769, 14.92], [-0.723, 6.115, 17.476], [2.027, 7.404, 17.528], [-3.03, 7.766, 17.542], [-0.379, 8.949, 17.564], [-5.393, 9.339, 17.513], [-2.805, 10.62, 17.433], [-7.686, 11.092, 17.547], [-5.084, 12.295, 17.526], [-9.984, 12.751, 17.531], [-7.398, 13.993, 17.482], [0.277, 7.474, 19.95], [-0.015, 4.577, 19.95], [-2.064, 9.129, 19.95], [-2.356, 6.232, 19.95], [-4.404, 10.784, 19.95], [-4.697, 7.888, 19.95], [-6.746, 12.44, 19.95], [-7.038, 9.543, 19.95], [-9.086, 14.095, 19.95], [-9.379, 11.198, 19.95], [1.253, 8.853, 22.318], [0.96, 5.957, 22.318], [-1.088, 10.509, 22.318], [-1.381, 7.612, 22.318], [-3.429, 12.164, 22.318], [-3.722, 9.267, 22.318], [-5.77, 13.819, 22.318], [-6.063, 10.922, 22.318], [-8.111, 15.475, 22.318], [-8.404, 12.578, 22.318]]}, "structure_relaxed_by_DFT": {"cell_angstrom": [[2.926, 4.138, 0.0], [-11.705, 8.277, 0.0], [0.0, 0.0, 27.818]], "elements": ["C", "C", "C", "C", "C", "C", "V", "V", "V", "V", "V", "V", "C", "C", "C", "C", "C", "C", "V", "V", "V", "V", "V", "V", "C", "C", "C", "C", "C", "C", "V", "V", "V", "V", "V", "V", "C", "C", "C", "C", "C", "C", "V", "V", "V", "V", "V", "V", "C", "C", "C", "C", "C", "C", "V", "V", "V", "V", "V", "V", "C", "C", "C", "C", "C", "C", "V", "V", "V", "V", "V", "V", "Au", "Au", "Au", "Au", "Au", "Au", "Au", "Au", "Au", "Au", "Au", "Au", "Au", "Au", "Au", "Au", "Au", "Au", "Au", "Au", "Au", "Au", "Au", "Au", "Au", "Au", "Au", "Au", "Au", "Au", "Au", "Au", "Au", "Au", "Au", "Au", "Au", "Au", "Au", "Au"], "positions_angstrom": [[-8.777, 10.349, 5.5], [-5.851, 6.21, 5.5], [-8.777, 6.21, 5.5], [-2.925, 6.21, 5.5], [0.002, 2.072, 5.5], [-2.925, 2.072, 5.5], [-8.777, 8.277, 5.727], [-5.851, 4.139, 5.727], [-5.851, 8.277, 5.727], [-2.925, 4.139, 5.727], [-11.704, 8.277, 5.727], [0.001, 4.139, 5.727], [-7.315, 8.278, 6.979], [-4.389, 4.14, 6.979], [-4.389, 8.278, 6.979], [-1.462, 4.14, 6.979], [-10.241, 8.278, 6.979], [1.464, 4.14, 6.979], [-7.314, 10.347, 6.954], [-4.388, 6.209, 6.954], [-7.314, 6.209, 6.954], [-1.462, 6.209, 6.954], [-10.24, 10.347, 6.954], [-1.462, 2.07, 6.954], [-8.779, 10.346, 8.469], [-5.852, 6.207, 8.469], [-8.779, 6.207, 8.469], [-2.926, 6.207, 8.469], [0.0, 2.069, 8.469], [-2.926, 2.069, 8.469], [-8.779, 8.277, 8.469], [-5.852, 4.138, 8.469], [-5.852, 8.277, 8.469], [-2.926, 4.138, 8.469], [0.0, 0.0, 8.469], [0.0, 4.138, 8.469], [-7.313, 8.28, 9.926], [-4.388, 4.141, 9.917], [-4.385, 8.283, 9.92], [-1.465, 4.135, 9.917], [-10.245, 8.272, 9.926], [1.459, 4.132, 9.918], [-7.316, 10.346, 9.921], [-4.39, 6.211, 9.916], [-7.312, 6.211, 9.923], [-1.464, 6.207, 9.913], [1.46, 2.067, 9.922], [-1.463, 2.066, 9.916], [-8.78, 10.338, 11.408], [-5.85, 6.22, 11.409], [-8.777, 6.214, 11.411], [-2.926, 6.212, 11.403], [-0.003, 2.056, 11.409], [-2.929, 2.064, 11.404], [-8.779, 8.275, 11.409], [-5.843, 4.149, 11.406], [-5.834, 8.291, 11.408], [-2.929, 4.137, 11.406], [-11.724, 8.262, 11.408], [-0.008, 4.128, 11.405], [-7.294, 8.279, 12.93], [-4.372, 4.122, 12.917], [-4.336, 8.291, 12.936], [-1.482, 4.153, 12.912], [-10.263, 8.271, 12.921], [1.408, 4.122, 12.941], [-7.317, 10.344, 12.687], [-4.388, 6.229, 12.673], [-7.321, 6.247, 12.684], [-1.466, 6.205, 12.668], [-10.237, 10.301, 12.679], [-1.466, 2.048, 12.674], [1.366, 8.873, 15.007], [1.075, 6.082, 15.258], [-1.051, 10.424, 15.256], [-1.337, 7.653, 15.008], [-3.581, 11.988, 14.944], [-3.822, 9.05, 14.985], [-5.681, 14.015, 15.109], [-6.045, 10.764, 15.116], [-7.909, 15.709, 14.994], [-8.13, 12.756, 14.94], [-0.723, 6.125, 17.447], [2.038, 7.428, 17.486], [-3.027, 7.78, 17.487], [-0.374, 8.944, 17.507], [-5.394, 9.338, 17.474], [-2.818, 10.634, 17.418], [-7.675, 11.107, 17.494], [-5.095, 12.321, 17.459], [-9.976, 12.757, 17.486], [-7.404, 14.007, 17.44], [0.286, 7.482, 19.846], [-0.006, 4.585, 19.846], [-2.054, 9.137, 19.846], [-2.347, 6.24, 19.846], [-4.396, 10.792, 19.846], [-4.688, 7.896, 19.846], [-6.736, 12.448, 19.846], [-7.029, 9.551, 19.846], [-9.078, 14.103, 19.846], [-9.37, 11.206, 19.846], [1.262, 8.861, 22.214], [0.969, 5.965, 22.214], [-1.079, 10.517, 22.214], [-1.372, 7.62, 22.214], [-3.42, 12.172, 22.214], [-3.713, 9.275, 22.214], [-5.761, 13.827, 22.214], [-6.054, 10.93, 22.214], [-8.102, 15.483, 22.214], [-8.395, 12.586, 22.214]]}, "notes_on_the_results": {"warnings": ["The film wasn't laid on the reconstruction whose surface energy is given, but on a costlier one. On the lower one its height, its structure and any barrier could differ a good deal."], "why_null": "Values of work_of_adhesion_J_per_m2, work_to_part_J_per_m2, work_to_part_before_sides_relax_J_per_m2, work_to_part_by_PET_MAD_J_per_m2, given_back_as_sides_relax_J_per_m2 and contact_angle_degrees that aren't known to be sound are left out."}, "run_times": ["search of a film's placings with PET-MAD (112 atoms): 68 s on 16 vCPUs (AMD EPYC).", "r²SCAN+rVV10 relaxation of a slab, 5 runs (40 to 112 atoms): 60 to 340 s each on 16 vCPUs (AMD EPYC, Intel Xeon)."]}